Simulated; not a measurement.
{"material": "amorphous Ta₅₁Hf₄₉ oxide", "nominal_atomic_percent": {"Hf": 15.05, "O": 69.28, "Ta": 15.67}, "how_its_cells_were_made": "The learned potential PET-MAD-S 1.6 cooled 6 melts of about 102 atoms (starting temperature 4300 to 4500 K) at 95 to 99 K/ps, with its pressure corrected to DFT's, to 45% of their starting temperature, and then to 300 K in a few ps. VASP, in r²SCAN+rVV10 without spin, then relaxed each glass's atoms and volume at 0 K. Springs kept the hot anions from pairing. So fast a quench leaves more disorder than a real glass has, and the composition may really crystallise or unmix.", "cell": "Number 6 of 6. One cell's values scatter about the glass's.", "atoms_in_the_cell": {"Hf": 16, "O": 72, "Ta": 16}, "structure": {"method": "A learned potential's quench, last relaxed in r²SCAN+rVV10 by our DFT code.", "cubic_cell_side_angstrom": 11.149, "positions_angstrom": {"Hf": [[3.25, 10.28, 6.48], [7.87, 2.69, 4.87], [2.46, 0.65, 9.02], [2.22, 2.6, 0.45], [5.0, 3.29, 9.87], [10.76, 10.99, 10.85], [5.3, 4.69, 6.18], [7.66, 8.34, 2.2], [8.13, 10.05, 5.57], [10.91, 3.88, 6.36], [8.95, 9.21, 8.76], [8.6, 6.14, 5.64], [8.58, 1.56, 8.62], [10.26, 7.28, 11.09], [6.58, 7.2, 10.32], [3.76, 8.41, 9.13]], "O": [[6.87, 8.97, 0.44], [2.28, 7.17, 8.68], [8.1, 4.34, 2.06], [6.78, 6.5, 1.24], [4.87, 6.7, 5.85], [2.99, 7.04, 1.85], [4.37, 4.97, 10.87], [4.31, 0.67, 8.04], [4.67, 7.88, 10.96], [1.47, 0.85, 10.85], [4.38, 1.94, 3.05], [10.8, 8.37, 7.67], [6.32, 8.8, 5.33], [3.28, 9.7, 1.66], [2.6, 4.23, 1.74], [4.11, 10.26, 10.3], [8.21, 8.33, 6.85], [9.42, 0.56, 1.09], [10.18, 9.92, 5.49], [10.11, 3.0, 8.07], [9.84, 7.43, 4.74], [8.84, 11.04, 9.76], [0.87, 3.65, 10.53], [1.31, 9.9, 5.94], [5.75, 2.55, 5.53], [10.78, 0.26, 3.46], [6.8, 4.6, 4.66], [9.75, 5.15, 11.15], [9.39, 7.71, 1.63], [8.57, 7.47, 9.9], [10.44, 9.12, 10.18], [7.45, 6.93, 3.79], [9.24, 11.01, 7.35], [1.26, 7.01, 5.94], [7.02, 6.04, 6.9], [5.4, 4.12, 2.11], [3.63, 3.91, 5.34], [0.67, 3.78, 4.6], [0.88, 4.65, 7.91], [10.9, 6.2, 9.4], [7.77, 2.28, 6.88], [4.22, 2.22, 0.48], [0.95, 8.41, 3.42], [0.21, 0.32, 8.73], [1.96, 0.84, 7.04], [9.13, 2.93, 10.22], [6.83, 8.81, 8.84], [6.73, 10.92, 6.86], [2.49, 9.84, 8.39], [9.15, 4.19, 5.36], [6.65, 2.82, 0.19], [4.42, 0.54, 5.58], [5.56, 8.76, 2.66], [3.12, 2.55, 9.55], [7.21, 1.88, 2.92], [4.87, 6.18, 3.25], [6.56, 1.76, 8.99], [5.28, 6.93, 8.68], [10.86, 1.7, 5.88], [4.58, 8.96, 7.33], [1.04, 7.5, 0.36], [5.16, 3.73, 7.89], [8.24, 9.93, 3.35], [0.91, 2.26, 1.96], [5.82, 0.14, 1.26], [3.53, 9.01, 4.78], [10.13, 5.8, 6.87], [2.06, 1.4, 4.4], [7.06, 5.13, 10.1], [0.56, 9.98, 1.14], [9.57, 2.43, 3.48], [8.27, 0.73, 4.86]], "Ta": [[3.9, 5.45, 1.51], [8.09, 4.17, 0.14], [5.85, 1.34, 7.17], [9.04, 0.57, 2.91], [0.23, 8.38, 5.12], [1.71, 8.62, 1.71], [3.74, 2.12, 4.75], [5.74, 1.95, 1.69], [0.38, 2.12, 3.71], [4.94, 9.64, 0.72], [0.69, 6.79, 7.78], [10.72, 4.26, 9.5], [0.06, 0.09, 6.78], [6.7, 5.37, 2.84], [6.25, 7.86, 7.21], [4.92, 7.95, 4.28]]}}, "density": {"method": "The volume that VASP's r²SCAN+rVV10 gave after the learned potential's quench.", "known_error": "It was 4% from the measured density (root mean square) in 45 oxide glasses and dense films.", "g_per_cm3": 8.27}, "thermal_conductivity": {"method": "Calculated by the harmonic theory of Allen and Feldman, in r²SCAN+rVV10 without spin, by our plane-wave PAW DFT code. That relaxed the cell's atoms again at its volume, to 0.003 eV/Å, and found its force constants by perturbation theory, at 500 eV and Γ. They were interpolated to 4×4×4 wavevectors, with the long-ranged forces of the Born charges. A mode's diffusivity sums its couplings to the others by the heat flux, and we gave that sum's delta function a Gaussian's standard deviation of 1.1 meV, which is four spacings of the lower half of the modes. The modes have Bose–Einstein statistics, and the structure is frozen at every temperature. Anharmonicity, the long free paths of sound waves, any electrons' heat and a film's interfaces are left out.", "known_error": "It usually reads low, and it failed its check on films. For about 55 bulk oxide glasses at room temperature, it gave a median 0.8 of the measured value, and 0.65 to 1.1 for eight in ten. About a quarter of those were measured as diffusivities, which we multiplied by our own heat capacities. For 19 oxide and nitride films the median was 0.8 too, but that range was 0.5 to 1.6, and it predicted the changes between one laboratory's films no better than assuming none. In–Zn and In–Ga–Zn oxides read 0.45 to 0.75, and no oxide of Hf or Zr could be checked. Other temperatures are nearly unchecked, and the cold values can be much lower still, as Si₃N₄'s was at 100 K.", "at_300_k_w_per_m_k": 0.702, "along_x_y_and_z_at_300_k_w_per_m_k": [0.685, 0.671, 0.75], "by_temperature_w_per_m_k": {"100 K": 0.358, "150 K": 0.483, "200 K": 0.578, "250 K": 0.649, "300 K": 0.702, "400 K": 0.771, "500 K": 0.811, "600 K": 0.835}}, "dielectric_response": {"method": "Perturbation theory in r²SCAN+rVV10 by our DFT code, on a shifted 2×2×2 mesh, with the ions' part from the harmonic modes at Γ. One soft mode can dominate that part in a cell.", "known_error": "These weren't themselves checked against measurements. In 356 oxide cells both constants were a median 2% above those of a method in VASP, whose static constant erred by about 25% against measured oxides. That one was 1.6 to 1.8 times too high for five of nine films with much La or Zr, and only 0.4 to 0.6 of the four highest measured constants, those of Nb₂O₅, SrTa₂O₆, LaLuO₃ and a bismuth borate.", "electronic_dielectric_constant": 4.22, "static_dielectric_constant": 17.0, "mean_born_charges_e": {"Hf": 5.12, "O": -2.43, "Ta": 5.8}}, "run_times": ["r²SCAN+rVV10 relaxation, perturbation theory with a field and Allen–Feldman sums in our DFT code (104 atoms): 780 s on 16 vCPUs (AMD EPYC)."]}